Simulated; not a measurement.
{"formula": "HoErNCl3", "space_group": "C2/m", "property": "refractive index and optical absorption", "method": {"name": "r²SCAN+rVV10 by independent particles, moved to HSE06's gap, without excitons, local fields, phonons or spin–orbit coupling", "program": "our DFT code", "known_error": "We have no test with 4f electrons held in the core, and in our tests on 54 other crystals with direct gaps over 1.2 eV, it missed the refractive index measured below the gap by 3% on average."}, "notes": ["The 4f electrons of Ho and Er are held in the core, so every transition from or to them is missing, and the real crystal can absorb light below these onsets.", "The onsets share the error of HSE06's gap. In our tests on six semiconductors with 4f electrons in the core, HSE06's gap was narrower than the measured one, mostly an edge of absorption, by 0.35 eV on average and by up to 0.6.", "Coordinates of k are in the reciprocal axes of the conventional cell.", "The remaining notes are on the crystal's structure and ground state.", "Ho and Er are calculated as trivalent, with their 4f electrons held in the core, so those moments and levels are left out. Their PAW files are pslibrary's, regenerated with an added f projector that was set by agreement with VASP.", "The gap in r²SCAN+rVV10 is usually too narrow, but the 4f levels that are left out, above all Pr's and Tb's, can really lie inside a wide gap, and make the real one narrower still."], "caution": "The crystal's structure or ground state is in some doubt; see the notes after the results.", "structure": {"cell": {"a": 15.334, "b": 3.768, "c": 10.279, "beta": 119.35}, "sites": [["Ho", "4i", 0.1367, 0, 0.2937], ["Er", "4i", 0.4117, 0, 0.0482], ["N", "4i", 0.4241, 0, 0.8432], ["Cl", "4i", 0.0529, 0, 0.743], ["Cl", "4i", 0.2272, 0, 0.1138], ["Cl", "4i", 0.3387, 0, 0.4838]], "relaxed_in": "r²SCAN+rVV10", "starting_structure": "a calculated one from the Open Quantum Materials Database"}, "values": {"refractive_index_at_long_wavelengths": 1.99, "electronic_permittivity": 3.98, "refractive_index_at_589_nm": 2.04, "refractive_index_at_589_nm_by_polarisation": {"at 25° from a": 2.01, "along b": 2.05, "at 55° from c": 2.07}, "birefringence_at_long_wavelengths": 0.056, "birefringence_at_589_nm": 0.063, "abbe_number": 29, "onset_of_direct_absorption_at_1_per_μm_eV": 3.88, "onset_above_band_gap_eV": 0.82, "onset_of_direct_absorption_at_10_per_μm_eV": 4.64, "direct_absorption_at_589_nm_per_μm": 0, "efficiency_of_an_ideal_solar_cell_0.5_μm_thick_by_direct_absorption_percent": 0.1}, "ground_state": {"method": "r²SCAN+rVV10", "program": "our DFT code", "energy_above_hull_meV_per_atom": 1, "magnetic_order_without_4f_moments": "none"}, "notes_on_the_results": {"notes": ["Every transition is moved up by 0.80 eV, which makes the least direct gap 3.80 eV, as in HSE06. The band gap in HSE06 is 3.07 eV, and without phonons nothing is absorbed between the two.", "The transition across r²SCAN+rVV10's least direct gap, at the zone-boundary point k = (1, 0, 0), is forbidden or nearly so: its Kane energy 2|p|²/m is under 0.01 eV. The first transition at that point whose mean Kane energy is 1 eV or more lies 0.66 eV higher.", "Some polarisation reaches 1 per μm at 3.81 eV, and at 4.08 eV all of them do, a spread of 0.27 eV. The first polarisation lies at 8° from a and the last at 45° from c, 67° apart.", "Up to 11 eV, the mean ε₂, smoothed by 0.1 eV, has peaks of 1.2 at 4.8 eV, 4.1 at 6.8 eV and 6.0 at 10.1 eV.", "Sunlight (AM1.5G) offers 1.5 mA/cm² above the band gap of 3.07 eV, of which a film 500 nm thick on a mirror, with no reflection at its front, absorbs 0.0 by direct transitions. With only the radiative loss of a perfect absorber with that gap, a film's efficiency would be 0.1%. With so indirect a gap a real film also absorbs with a phonon's help, as silicon does, and could be far more efficient.", "The remaining notes are on the crystal's structure and ground state.", "The crystal's strongest bonds, judged by their lengths, formed layers before its relaxation, and now form a three-dimensional network."]}, "run_times": {"this_property": ["Our DFT code, HSE06 single point with band energies (12 atoms, 48 k-points, bands at 4 k-points): 3.9 min on 16 vCPUs (Intel Xeon).", "Our DFT code, r²SCAN+rVV10 single point with independent-particle optics (12 atoms, 81 k-points, 118 bands, k·p interpolation between the k-points): 1.9 min on 4 vCPUs (Intel Xeon).", "Our DFT code, r²SCAN+rVV10 single point with independent-particle optics (12 atoms, 81 k-points, 1 k-point for the optics, 43 empty bands): 51 s on 4 vCPUs (Intel Xeon).", "Together these used 73 vCPU-minutes."]}}